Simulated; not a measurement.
{"material": "rutile TiO₂, as a (100) film strained 25% of the way to the lattice of MoO₂", "wanted": "its permittivity, soft modes and gap, as a capacitor's dielectric", "series": ["rutile TiO₂, as a (hkl) film strained 25% of the way to the lattice of MoO₂: the film's plane changes", "rutile TiO₂, as a (100) film strained 25% of the way to the lattice of an electrode: the electrode changes", "rutile TiO₂, as a (100) film strained towards the lattice of MoO₂: the share of the misfit changes"], "method": "Plane-wave PAW DFT in VASP 6.6.1 (a patched build, r10), at 0 K and without spin, in a neutral periodic cell, Ti₈O₁₆. It has a cutoff of 600 eV, mostly the GW potentials, a correction for Pulay stress, and 16 k-points, moved a quarter of a step off Γ. The learned potential PET-MAD searched for distortions from 33 shaken starts, and PBEsol relaxed its lowest minimum. Each functional relaxed the atoms and the lattice itself, and went on downhill wherever a vibration at Γ was unstable, alone or with a strain, whose stiffness was taken from the learned potential. So only distortions with this cell's period were tried. The film is a bulk cell with no surfaces, which can stretch and shear out of its plane. Its strain is counted from the stress-free cell's lattice in the same functional, made tetragonal at its own volume, and is positive in tension. The electrode gives only its lattice, which is relaxed in that functional without spin, in a cell that lets its Mo atoms pair. The misfit is between the two crystals' lattices, each averaged to its ideal phase's symmetry. Force constants are by central differences: along all 69 directions in PBEsol, and along the soft and polar ones (15 in r²SCAN+rVV10 and 15 in the LDA) in the others, with PBEsol's between the rest. Optical permittivities and Born charges are by perturbation theory, which VASP doesn't have for meta-GGAs. So each permittivity that is labelled r²SCAN+rVV10 has that functional's structure and forces, but PBEsol's optical part and Born charges on that structure. For fields of 1 MV/cm, the atoms are relaxed at fixed strain under the field's forces on their zero-field Born charges, with the symmetry that the field leaves. Gaps are on a finer mesh through Γ. A hybrid's is for the r²SCAN+rVV10 structure, as PBEsol's gap there plus the hybrid's change from it on a coarse mesh. The dielectric-dependent hybrid is PBE0 with its share of exact exchange set to 1 over PBEsol's mean optical permittivity there.", "definitions": "Permittivities are relative and at fixed strain, for one domain with classical ions at 0 K, and have no part from moving walls, hopping defects or carriers. a, b and c are the conventional axes of the ideal rutile structure, as this cell deforms them. Where it shears them, values along a, b and c are along the three perpendicular directions that lie nearest to them. A mean is a third of the trace. A numerical range is for every force constant being 0.1 eV/Å² stiffer or softer, and a permittivity is given as over a value where a direction that carries a dipole is too flat to resolve. The permittivity between two fields is the change in electric displacement over the change in field, each applied to the relaxed cell. An axis's soft mode is the lowest transverse vibration that gives at least a tenth of the ions' permittivity along it, or else the one that gives most. Where several give about a tenth, a slight change in the forces can change which that is. Even with no strain, a film's plane can split equal vibrations, and so their share. A negative frequency is an imaginary one. A polar distortion is one that allows a polarisation which the ions on their ideal sites wouldn't, and may be only a dopant's off-centring. Shifts are from the nearest ideal sites, less the anions' mean shift. Their polarisation has no part from the electrons, and includes that of the atoms that move around a dopant or vacancy, which isn't ferroelectricity. Space groups hold within 0.012 Å, and coordinations are Hoppe's effective ones. A cell's framework is the bonds of the cations on Ti's sites, up to 1.3 times each one's mean length. The cell counts as its phase while it keeps most of the ideal framework's bonds, gains few others, and keeps roughly its shape, so it may be tilted, distorted, or rebuilt around a dopant.", "known_errors": ["Against measurements, where the first method is judged by marks that were set beforehand. In these checks alone, a cell with any polar distortion counts as having a 1/ε of 0, since none of the measured crystals is ferroelectric.", "1/ε of rutile, anatase, SnO₂ and GeO₂ at room temperature, in r²SCAN+rVV10, PBEsol and the LDA: 7 values are off by a mean 27%, 31% and 21%, or with signs −23%, −31% and −19% (mark 20%). That misses.", "1/ε of rutile, titanates and BaZrO₃ under 50 K, in r²SCAN+rVV10, PBEsol and the LDA: 6 values are off by a mean 32%, 49% and 31%, or with signs −27%, −49% and −2.7% (mark 20%). That misses.", "1/ε between undoped oxides or their axes, in r²SCAN+rVV10, PBEsol and the LDA: 20 changes are off by 23%, 24% and 26% of their mean size (mark 50%); the sign is right in 20, 20 and 20 of 20 (mark 80%). That passes. Scored again afterwards, with each polar cell's own permittivity: 20 changes are off by 24%, 26% and 26% of their mean size; the sign is right in 20, 19 and 20 of 20.", "Anatase's soft mode under strain, with no measurement on strained rutile, in r²SCAN+rVV10, PBEsol and the LDA: 3 changes are off by 113%, 121% and 62% of their mean size (mark 50%); the sign is right in 3, 3 and 3 of 3 (mark 100%). That misses.", "SrTiO₃'s permittivity between ±1 MV/cm at room temperature, from a fit that is probably extrapolated, and which of two directions in rutile a field lowers more, in r²SCAN+rVV10, PBEsol and the LDA: 1 value is off by 39%, 54% and 17%, or with signs 39%, 54% and 17% (mark 30%); the sign is right in 1, 1 and 1 of 1 (mark 100%). That misses.", "Undoped oxides' soft modes at room temperature, in r²SCAN+rVV10, PBEsol and the LDA: 11 values are off by a mean 17%, 27% and 15%, or with signs −14%, −27% and −9% (mark 15%). That misses.", "Lattice constants from rutile to RuO₂, IrO₂ and SnO₂, in r²SCAN+rVV10, PBEsol and the LDA: 6 changes are off by 10%, 17% and 16% of their mean size (mark 20%); the sign is right in 6, 6 and 6 of 6 (mark 100%). That passes.", "Undoped oxides' lattice constants at room temperature, in r²SCAN+rVV10, PBEsol and the LDA: 12 values are off by a mean 0.2%, 0.3% and 1.2%, or with signs −0.2%, −0.3% and −1.2% (mark 0.5%). That passes.", "Undoped oxides' optical permittivity, which for the first method is PBEsol's on its structure, in r²SCAN+rVV10, PBEsol and the LDA: 7 values are off by a mean 15%, 16% and 15%, or with signs 15%, 16% and 15% (mark 10%). That misses.", "Undoped oxides' gaps, mostly optical ones, in HSE06, the dielectric-dependent hybrid, r²SCAN+rVV10, PBEsol and the LDA: 18 values are off by a mean 8%, 6%, 29%, 42% and 40%, or with signs −2.6%, 3.0%, −29%, −42% and −40% (mark 10%); 11 changes are off by 38%, 20%, 38%, 48% and 43% of their mean size (mark 50%); the sign is right in 10, 11, 10, 9 and 10 of 11 (mark 80%). That passes.", "Undoped rutile TiO₂ is much too soft here. Its permittivity in r²SCAN+rVV10 is about 270 along a and 440 along c, against a measured 90 and 167 at room temperature, and 115 and 251 at 4 K (Samara and Peercy). So it probably turns polar too readily with strain or dopants. In PBEsol even the stress-free crystal distorts, by its vibration at (½, ½, ¼), which the real one doesn't.", "A ferroelectric cell's permittivity is that of one frozen domain. So a dopant or strain that makes it more polar can lower it here, and yet raise it at room temperature, by bringing the Curie point nearer. No such permittivity has a check against measurements.", "A finer k-mesh moved a soft mode's force constant by up to 0.1 eV/Å² in rutile, anatase and SrTiO₃, which is about 3% of a permittivity of 100, and 30% of one of 1,000. Equivalent axes can differ by as much. Four cases were repeated whole on finer meshes, which moved their gaps by under 1%.", "In the first 63 repeats in Quantum ESPRESSO, with other potentials, PBEsol's 1/ε differed by a median 3%. Soft crystals differed more: KTaO₃'s permittivity was about 330 here and 2,500 there, and BaO's 109 and 75.", "The learned potential slightly favours polar forms. Of the first 135 cells that were searched again from another seed, two ended lower, by 1 and 4 meV per formula unit. "], "doubts": ["Some of these results are doubtful; see the notes after them."], "static_permittivity_normal_to_the_film": {"r²SCAN+rVV10": 204, "PBEsol": 213, "LDA": 156}, "static_permittivity_along_a_b_c": {"r²SCAN+rVV10": [204, 261, 289], "PBEsol": [213, 270, 449], "LDA": [156, 194, 249]}, "mean_static_permittivity": {"r²SCAN+rVV10": 251, "PBEsol": 311, "LDA": 199}, "optical_permittivity_along_a_b_c": {"PBEsol on the r²SCAN+rVV10 structure": [7.21, 7.32, 8.84], "PBEsol": [7.11, 7.22, 8.78], "LDA": [7.27, 7.38, 8.86]}, "normal to the film": {"static_permittivity's_numerical_range": {"r²SCAN+rVV10": [193, 216], "PBEsol": [201, 227], "LDA": [149, 163]}, "permittivity_between_fields_of_±1_MV_per_cm": {"r²SCAN+rVV10": 179, "PBEsol": 224, "LDA": 144}, "polarisation_gained_in_each_field_uC_per_cm2": {"r²SCAN+rVV10": [15.78, 15.78], "PBEsol": [19.76, 19.76], "LDA": [12.69, 12.69]}, "energy_stored_in_each_field_J_per_cm3": {"r²SCAN+rVV10": [7.37, 7.37], "PBEsol": [8.96, 8.96], "LDA": [6.08, 6.08]}}, "soft_mode_along_a_b_c_per_cm": {"r²SCAN+rVV10": [123, 110, 132], "PBEsol": [118, 108, 104], "LDA": [140, 128, 144]}, "its_share_of_the_ions'_permittivity": {"r²SCAN+rVV10": [0.98, 0.99, 1.0], "PBEsol": [0.93, 0.8, 1.0], "LDA": [0.97, 0.97, 1.0]}, "the_cell's_lowest_and_highest_optical_vibration_per_cm": {"PBEsol": [11, 794]}, "gap_eV": {"r²SCAN+rVV10": 2.25, "PBEsol": 1.91, "LDA": 1.88, "HSE06": 3.44, "dielectric-dependent hybrid": 3.05}, "dielectric-dependent_hybrid's_share_of_exact_exchange": 0.128, "space_group": {"r²SCAN+rVV10": "Pnnm", "PBEsol": "C2, barely polar", "LDA": "Pnnm"}, "a_b_c_A": {"r²SCAN+rVV10": [4.574, 4.65, 2.908], "PBEsol": [4.586, 4.656, 2.898], "LDA": [4.539, 4.617, 2.879]}, "angles_deg": {"r²SCAN+rVV10": [90.0, 90.0, 90.0], "PBEsol": [90.0, 90.0, 90.0], "LDA": [90.0, 90.0, 90.0]}, "volume_per_formula_unit_A3": {"r²SCAN+rVV10": 30.92, "PBEsol": 30.94, "LDA": 30.16}, "mean_polar_shift_of_Ti_along_a_b_c_A": {"r²SCAN+rVV10": [0.0, 0.0, 0.0], "PBEsol": [0.0, 0.0, 0.0], "LDA": [0.0, 0.0, 0.0]}, "polarisation_of_the_ions'_shifts_by_formal_charges_uC_per_cm2": {"r²SCAN+rVV10": 0.0, "PBEsol": 0.0, "LDA": 0.0}, "saddles_that_it_left": {"PBEsol": ["Pnnm, with a vibration of 25i per cm, for a gain of 0.05 meV per formula unit", "C2/m, with a vibration of 18i per cm, for a gain of 0.01 meV per formula unit"]}, "as_a_film": {"normal_along_a_b_c": [1.0, 0.0, 0.0], "electrode's_a_c_A": {"r²SCAN+rVV10": [4.848, 2.781], "PBEsol": [4.846, 2.773], "LDA": [4.814, 2.758]}, "strain_of_a_c_that_sets_the_plane_percent": {"r²SCAN+rVV10": [1.44, -1.44], "PBEsol": [1.37, -1.41], "LDA": [1.44, -1.38]}, "mean_stress_in_the_plane_GPa": {"r²SCAN+rVV10": -2.1, "PBEsol": -2.0, "LDA": -2.1}, "energy_over_the_stress-free_cell_meV_per_formula_unit": {"r²SCAN+rVV10": 9.7, "PBEsol": 8.8, "LDA": 8.7}}, "what_explains_them_in_r²SCAN+rVV10": {"by_element": {"Ti": {"mean_bond_A": 1.95, "shortest_bond_A": 1.935, "coordination": 6.0, "largest_shift_A": 0.0, "mean_PBEsol_born_charge_along_a_b_c_e": [6.11, 6.25, 7.68]}, "O": {"largest_shift_A": 0.03, "mean_PBEsol_born_charge_along_a_b_c_e": [-3.06, -3.13, -3.84]}}, "framework's_bonds": {"ideal": 48, "lost": 0, "new": 0}, "valence_edge": {"over_the_mean_potential_at_the_oxygen_cores_eV": 122.73, "elements'_shares": {"O": 0.95, "Ti": 0.05}}, "conduction_edge": {"over_the_mean_potential_at_the_oxygen_cores_eV": 124.99, "elements'_shares": {"Ti": 0.96}}}, "changes": {"from": "rutile TiO₂, as a (100) film at 0% biaxial strain", "1000 over the static permittivity normal to the film": {"r²SCAN+rVV10": 1.2, "PBEsol": 1.3, "LDA": 1.3, "methods_agree_on_the_sign": "yes"}, "1000 over the mean static permittivity": {"r²SCAN+rVV10": 0.9, "PBEsol": 1.2, "LDA": 0.9, "methods_agree_on_the_sign": "yes"}, "the permittivity between fields of ±1 MV/cm normal to the film": {"r²SCAN+rVV10": -32.0, "PBEsol": -40.0, "LDA": -32.0, "methods_agree_on_the_sign": "yes"}, "the gap, in eV": {"r²SCAN+rVV10": 0.04, "PBEsol": 0.04, "LDA": 0.04, "HSE06": 0.04, "dielectric-dependent hybrid": 0.05, "methods_agree_on_the_sign": "yes"}}, "second_code": {"method": "PBEsol in Quantum ESPRESSO 7.5, with PseudoDojo's norm-conserving potentials at 100 Ry, on VASP's PBEsol structure and k-points. It has its own optical permittivity, Born charges and forces, with the ions free only along VASP's responses to fields. A negative inverse means that this structure is unstable there.", "1000_over_each_principal_static_permittivity": {"VASP": [2.2, 3.7, 4.7], "Quantum ESPRESSO": [2.5, 4.0, 5.0]}, "mean_optical_permittivity": {"VASP": 7.7, "Quantum ESPRESSO": 7.59}, "its_pressure_less_VASP's_GPa": -0.6}, "wholly_in_r²SCAN+rVV10": {"method": "The same structure and force constants, with r²SCAN+rVV10's own optical permittivity and Born charges, from finite fields on a k-mesh of their own. In tests in PBEsol, such meshes made the optical permittivity 2 to 3% too low.", "static_permittivity_along_a_b_c": [194, 249, 270], "optical_permittivity_along_a_b_c": [6.23, 6.29, 7.61]}, "r²SCAN+rVV10_structure": {"cell_A": [[4.574, 4.65, 0.0], [4.574, -4.65, 0.0], [-4.574, 0.0, -5.816]], "fractional_positions": {"Ti": "0.3750 0.8750 0.7500; 0.1250 0.6250 0.2500; 0.8750 0.3750 0.7500; 0.2500 0.2500 0.5000; 0.6250 0.1250 0.2500; 0.0000 0.0000 0.0000; 0.7500 0.7500 0.5000; 0.5000 0.5000 0.0000", "O": "0.3709 0.1791 0.7500; 0.3791 0.5709 0.7500; 0.0541 0.7459 0.5000; 0.4459 0.7541 0.5000; 0.1291 0.3209 0.2500; 0.1209 0.9291 0.2500; 0.1959 0.5041 0.0000; 0.8791 0.0709 0.7500; 0.8709 0.6791 0.7500; 0.5541 0.2459 0.5000; 0.9459 0.2541 0.5000; 0.6209 0.4291 0.2500; 0.3041 0.9959 0.0000; 0.6959 0.0041 0.0000; 0.6291 0.8209 0.2500; 0.8041 0.4959 0.0000"}}, "notes_on_the_results": {"doubts": ["In PBEsol a vibration is so flat that the space group, and the directions of any tilts or polarisation, aren't settled."]}, "run_times": ["a search with the learned potential PET-MAD, 3 runs (12 to 24 atoms): 35 to 63 s each on 16 vCPUs (AMD EPYC, Intel Xeon).", "PBEsol permittivity and Born charges by perturbation theory in Quantum ESPRESSO (24 atoms): 3,196 s on 16 vCPUs (AMD EPYC).", "PBEsol forces on displaced atoms in Quantum ESPRESSO, 3 runs (24 atoms): 518 to 951 s each on 16 vCPUs (AMD EPYC)."]}